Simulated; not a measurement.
{"film": "amorphous Al₂O₃", "guest": "Y", "method": "Plane-wave PAW DFT in our DFT code, at Γ, in fixed periodic cells with one added atom of the guest. Many starts were proposed by a learned potential, and r²SCAN found every structure here, with a cutoff of 330 eV, coarse grids and a held total spin. Energies are single points at those structures, with a free spin and the program's search for lower electronic states, in r²SCAN, r²SCAN+rVV10 and PBEsol at 570 eV, and in HSE06 and DD-PBE0 at 510 eV. (The cutoffs are smooth, and the program's warnings quote their upper ends, 10% higher.) Another method may prefer another site, spin or path than r²SCAN's. DD-PBE0 is PBE0 with 1/ε∞ of exact exchange, here 0.36. A full shell with a wide gap was tested for a magnetic state only in r²SCAN. There is no spin–orbit coupling, and no thermal or zero-point term. A cell's highest filled and lowest empty Kohn–Sham levels are given where they lie at the guest, shifted for its images, which can put them outside the gap.", "cells": "The film is modelled by 6 periodic cells, with no surface, which were chosen from 8 for a low energy and a wide gap. First the learned potential PET-MAD-S 1.6 quenched them from the melt at a median rate of about 60 K/ps, with springs to keep hot anions from pairing. r²SCAN, in an earlier build of our DFT code, then aged each by keeping whichever of over 100 local disturbances lowered it, and r²SCAN+rVV10 relaxed it to zero stress. This record uses 4 of them.", "check_against_measurements": "We found no measured energy of solution or charge level to check these against. Ten ions' bonds in silica, two silicate glasses and As₂Se₃ were a mean of 3.7% from those in X-ray absorption, and mostly too long, which missed our mark of 3%. The measured ions have compensating charges nearby, which these lack, and six are in a glass of another composition.", "known_errors": "Cells scatter by a median 0.14 eV, and in 10 trials another seed's first search moved the stablest energy by a mean of 0.15 eV (each about 6% of a typical one), and at worst by 0.65 eV. In cells four times as large, 9 energies at charge +1 moved by a mean of 0.02 eV (about 1%), 16 at +2 by 0.10 eV (2%), and 10 at higher charges by 0.25 eV (5%), and at worst by 0.53 eV. About a tenth of charged sites have a potential that is centred away from the guest, and can be further off. VASP's r²SCAN, at the same structures, differed from 21 energies of solution by a mean of 0.04 eV (1.5%). A search twice as hard found a site over 0.1 eV lower for 16 of 81 charges, and ended that much higher for 3. Real films have rarer and deeper sites, and other defects, than a few small cells do, and their density may differ.", "film_alone": {"atoms_in_a_cell": {"Al": 44, "O": 66}, "density_g_per_cm3": 3.18, "r²SCAN_permittivity_at_Γ_as_a_median_of_three_cells": {"static": 7.99, "optical": 2.79}, "gap_at_Γ_eV": {"r²SCAN": 4.46, "r²SCAN+rVV10": 4.38, "PBEsol": 3.7, "HSE06": 5.53, "DD-PBE0": 7.41}}, "definitions": "An energy of solution is that of moving one atom from its own crystal (hcp Y, relaxed in each semilocal method on a dense mesh), or from the vacuum, to the lowest site found in a cell. Any electrons go to or from the middle of that method's gap. A real contact sets another Fermi level, and each eV higher adds the charge × 1 eV, so a negative energy needn't mean that the metal dissolves. A charge is the whole cell's, and needn't be the guest's oxidation state. Its images are corrected by Kumagai and Oba's scheme. Charges from 0 to +3 were tried. A learned potential relaxed over 100 starts in a cell, in its voids and its bonds, and at each charge r²SCAN relaxed the lowest few and some others. In cell 1 r²SCAN also started from low sites found there for Pb, La and Sb. In cell 2 r²SCAN also started from low sites found there for Nb, Fe and V. In cell 3 r²SCAN also started from low sites found there for Mo, Rh and Sb. In cell 4 r²SCAN also started from low sites found there for La, Bi and Pb. The guest replaces no atom, so a slow reaction with the film could end lower. A charge has values only if r²SCAN leaves no loose electron, hole or spin in the film in at least half of the cells, though the film's own bonds may take up or give a pair of electrons. A level under 0 or over the gap lies in a band. Two of the film's atoms count as bonded up to 0.33 Å over their covalent radii's sum, unless both are Si, Ge, B or P and they share two or more N, O or C neighbours. A bond is listed as broken or made only if their distance also changes by over 0.5 Å, and a metal's contacts with metals, Si or Ge aren't listed.", "stablest_charge_at_mid-gap": {"r²SCAN": "+3", "r²SCAN+rVV10": "+3", "PBEsol": "+3", "HSE06": "+3", "DD-PBE0": "+3"}, "its_mean_energy_of_solution_eV": {"from_its_crystal": {"r²SCAN": -4.57, "r²SCAN+rVV10": -4.9, "PBEsol": -4.66}, "from_the_free_atom": {"r²SCAN": -8.68, "r²SCAN+rVV10": -9.24, "PBEsol": -9.27, "HSE06": -9.32, "DD-PBE0": -10.02}}, "references'_moments_μB": {"the_free_atom": 1.0, "an_atom_of_its_crystal": {"r²SCAN": 0.7, "r²SCAN+rVV10": 0.6, "PBEsol": 0.0}}, "methods_agree_on": {"the_sign_from_its_crystal": true, "the_sign_from_the_free_atom": true}, "by_charge": {"+3": {"mean_from_its_crystal_eV": {"r²SCAN": -4.57, "r²SCAN+rVV10": -4.9, "PBEsol": -4.66}, "mean_from_the_free_atom_eV": {"r²SCAN": -8.68, "r²SCAN+rVV10": -9.24, "PBEsol": -9.27, "HSE06": -9.32, "DD-PBE0": -10.02}, "r²SCAN_lowest_sites": {"cell 1": {"from_its_crystal_eV": -4.22, "charge_correction_in_that_eV": 1.57, "film's_bonds_changed": {"broken": {"Al–O": 7}, "made": {"Al–O": 6}}, "neighbours_Å": "O 2.21, O 2.22, O 2.23, O 2.46, O 2.50, O 2.54, O 2.79, O 2.81", "guest's_Bader_charge_e": 2.28, "cell's_moment_μB": 0, "atoms_within_3.6_Å_of_the_guest_xyz": "O 1.21 -1.71 0.71; O 0.33 1.36 -1.72; O -1.47 -0.59 -1.58; O -1.86 1.57 -0.36; O 1.24 2.05 0.69; O -1.90 -0.31 1.65; O 2.76 0.19 -0.31; O 1.64 -0.93 -2.08; Al -1.43 1.18 -2.18; Al 2.58 -1.62 -0.58; Al 0.98 2.89 -0.91; Al -3.02 0.82 0.72; Al 2.09 0.83 -2.50; Al 2.97 1.43 0.90; Al 0.46 -3.18 1.26; Al -2.83 -1.89 0.97; O -1.34 -3.05 1.36"}, "cell 2": {"from_its_crystal_eV": -4.21, "charge_correction_in_that_eV": 1.61, "film's_bonds_changed": {"broken": {"Al–O": 12}, "made": {"Al–O": 10}}, "neighbours_Å": "O 2.10, O 2.22, O 2.26, O 2.32, O 2.35, O 2.35, O 2.86", "guest's_Bader_charge_e": 2.24, "cell's_moment_μB": 0, "atoms_within_3.6_Å_of_the_guest_xyz": "O 0.72 -1.72 0.96; O 1.39 -0.12 -1.73; O -0.64 -1.72 -1.32; O -0.60 0.23 2.23; O 2.03 1.07 0.50; O -1.45 0.62 -1.75; Al 0.27 0.98 -2.57; O 0.47 2.42 -1.45; Al 0.53 -1.13 2.69; Al 0.75 -1.71 -2.58; Al 2.00 2.54 -0.52; Al -2.01 -1.09 -2.34; O 2.22 -0.54 2.44; Al -2.46 0.26 2.32; Al 2.63 -1.89 1.22; Al 3.40 0.27 -0.68; O 3.11 -1.60 -0.45; O -2.86 -1.28 1.64; Al -0.47 1.90 3.00"}, "cell 3": {"from_its_crystal_eV": -4.93, "charge_correction_in_that_eV": 1.82, "film's_bonds_changed": {"broken": {"Al–O": 36}, "made": {"Al–O": 38}}, "neighbours_Å": "O 2.20, O 2.25, O 2.27, O 2.27, O 2.30, O 2.58, O 3.13", "guest's_Bader_charge_e": 2.3, "cell's_moment_μB": 0, "highest_filled_level": {"over_the_film's_valence_edge_eV": -1.5, "share_on_the_guest": 0.0}, "atoms_within_3.6_Å_of_the_guest_xyz": "O -0.83 -1.12 1.70; O 0.73 -0.96 -1.90; O -2.00 -0.47 -0.97; O 1.58 0.48 1.56; O 0.82 2.04 -0.68; O 1.55 -2.03 0.38; Al 2.23 -1.48 -1.12; O -1.98 2.35 -0.56; O 3.06 0.01 -0.75; Al 1.36 -0.70 2.81; Al 2.50 1.66 -1.29; Al 1.84 2.25 1.54; Al -2.90 1.01 -1.21; Al -2.28 -0.45 2.44; O 0.05 2.38 2.42; Al -0.50 3.22 -1.20; Al -2.31 -2.04 -1.70; O -2.68 1.16 2.09"}, "cell 4": {"from_its_crystal_eV": -4.93, "charge_correction_in_that_eV": 1.78, "film's_bonds_changed": {"broken": {"Al–O": 16}, "made": {"Al–O": 20}}, "neighbours_Å": "O 2.25, O 2.26, O 2.27, O 2.40, O 2.40, O 2.50, O 2.99", "guest's_Bader_charge_e": 2.32, "cell's_moment_μB": 0, "atoms_within_3.6_Å_of_the_guest_xyz": "O 2.04 -0.16 -0.94; O -0.34 0.47 2.18; O -2.00 -1.02 -0.33; O 0.24 -2.20 0.91; O -1.18 0.91 -1.88; O 0.61 2.38 0.50; O 2.10 -0.49 2.06; Al -0.33 2.23 1.99; Al -2.68 0.18 -1.43; Al 1.87 -1.40 -2.20; O 0.75 -2.69 -1.69; Al 1.95 -2.23 1.78; Al 0.68 -0.38 3.39; Al 3.38 0.98 -0.58"}}}}, "charges_with_no_value": {"0": "In r²SCAN an electron lies in the film, away from the guest, in most or all of the cells.", "+1": "In r²SCAN an electron lies in the film, away from the guest, in most or all of the cells.", "+2": "In r²SCAN an electron lies in the film, away from the guest, in most or all of the cells."}, "run_times": ["the guest's starting places, by geometry alone, 4 runs: 7 s each on 4 vCPUs (AMD EPYC).", "relaxations with a learned potential, and not DFT, 32 runs (111 atoms): 6 to 30 s each on one shared H100.", "relaxations at each charge, in r²SCAN at the searches' cutoff, in our DFT code, 4 runs (111 atoms): 34 to 83 s each on one H200.", "relaxations at each charge, in r²SCAN at the searches' cutoff, in our DFT code, 8 runs (111 atoms): 2 to 238 s each on 4 vCPUs (AMD EPYC 9755, Intel Xeon).", "relaxations of the film with the guest taken out, in r²SCAN at the searches' cutoff, in our DFT code, 7 runs (110 atoms): 47 to 205 s each on 4 vCPUs (AMD EPYC 9755, Intel Xeon).", "single points in r²SCAN, with the search for lower states, in our DFT code, 7 runs (110 atoms): 36 to 88 s each on 8 vCPUs (AMD EPYC, AMD EPYC 9755).", "single points in r²SCAN, then r²SCAN+rVV10, then PBEsol, with the search for lower states, in our DFT code, 8 runs (110 to 111 atoms): 32 to 192 s each on 8 vCPUs (AMD EPYC, AMD EPYC 9755, Intel Xeon).", "single points in HSE06, then DD-PBE0, with the search for lower states, in our DFT code, 4 runs (110 atoms): 12 to 19 s each on one H200.", "single points in HSE06, then DD-PBE0, with the search for lower states, in our DFT code (111 atoms): 155 s on 16 vCPUs (AMD EPYC 9755).", "single points in HSE06, then DD-PBE0, with the search for lower states, in our DFT code, 3 runs (111 atoms): 13 s each on one H100.", "the free atom in r²SCAN, in our DFT code (1 atoms): 145 s on 8 vCPUs (AMD EPYC).", "the free atom in r²SCAN+rVV10, in our DFT code (1 atoms): 207 s on 8 vCPUs (AMD EPYC).", "the free atom in PBEsol, in our DFT code (1 atoms): 84 s on 8 vCPUs (AMD EPYC).", "the free atom in HSE06, in our DFT code (1 atoms): 171 s on 8 vCPUs (AMD EPYC).", "the free atom in DD-PBE0, in our DFT code (1 atoms): 316 s on 8 vCPUs (Intel Xeon).", "the guest's own crystal, relaxed in r²SCAN, in our DFT code (2 atoms): 64 s on 8 vCPUs (AMD EPYC).", "the guest's own crystal, relaxed in r²SCAN+rVV10, in our DFT code (2 atoms): 63 s on 8 vCPUs (AMD EPYC).", "the guest's own crystal, relaxed in PBEsol, in our DFT code (2 atoms): 26 s on 8 vCPUs (AMD EPYC)."]}